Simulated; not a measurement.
{"formula": "Gd3NCl6", "space_group": "P-1", "property": "Mössbauer parameters", "of": {"nucleus": "155Gd"}, "method": {"name": "r²SCAN", "program": "dft", "known_error": "In our tests its isomer shifts missed 17 measured ones by 0.02 mm/s on average, of a range of 0.7."}, "notes": ["The parameters are for atoms at rest. Velocities are for the γ ray of 86.5 keV. The coupling is eQVzz, for the ground level's tabulated quadrupole moment Q of +1270 mb (Stone, IAEA, INDC(NDS)-0833, 2021). A site's number counts its element's sites in the structure's order.", "The isomer shift is against a source in SmPd₃, from the density at the nucleus by a straight line that is fitted to the measured shifts of 17 sites. Thirteen of those sites are in closely related silicides, and none is in an oxide. In our tests on three metals, Vzz was 0.4 to 1.6 times the measured one.", "Spin–orbit coupling is left out, which can move the gradients at and beside Gd. In our tests it moved some heavy elements' by next to nothing, and Bi's in Bi₂Se₃ by over half.", "The gradients are those of the magnetic state, whose order, uneven filling of the orbitals or slight distortion can give a site a gradient or an asymmetry that the structure's symmetry forbids.", "The remaining notes are on the crystal's structure and ground state.", "The gap of a halide in r²SCAN is typically 25 to 35% too narrow, by our tests.", "r²SCAN can choose the wrong magnetic order, or give one to a crystal that really has none."], "caution": "The crystal's structure or ground state is in some doubt; see the notes after the results.", "structure": {"cell": {"a": 7.13, "b": 8.183, "c": 9.791, "alpha": 75.6, "beta": 70.98, "gamma": 65.33}, "sites": [["Gd", "2i", 0.2597, 0.0829, 0.1254], ["Gd", "2i", 0.2822, 0.0676, 0.7232], ["Gd", "2i", 0.4108, 0.4114, 0.8152], ["N", "2i", 0.408, 0.1308, 0.8789], ["Cl", "1a", 0, 0, 0], ["Cl", "1c", 0, 0.5, 0], ["Cl", "2i", 0.1653, 0.7618, 0.2886], ["Cl", "2i", 0.1764, 0.7795, 0.7042], ["Cl", "2i", 0.2859, 0.3938, 0.5916], ["Cl", "2i", 0.3017, 0.0818, 0.4096], ["Cl", "2i", 0.4685, 0.3217, 0.1044]], "relaxed_in": "r²SCAN", "starting_structure": "a calculated one from the Materials Project"}, "values": {"sites": {"Gd1": {"isomer_shift_mm_per_s": 0.57, "quadrupole_coupling_mm_per_s": 9.6, "Vzz_1e21_V_per_m2": 21.8, "asymmetry": 0.75, "Vzz_axis": "at 79° to its shortest bond (to N)"}, "Gd2": {"isomer_shift_mm_per_s": 0.58, "quadrupole_coupling_mm_per_s": -8.88, "Vzz_1e21_V_per_m2": -20.2, "asymmetry": 0.29, "Vzz_axis": "at 17° to its shortest bond (to N)"}, "Gd3": {"isomer_shift_mm_per_s": 0.57, "quadrupole_coupling_mm_per_s": -6.9, "Vzz_1e21_V_per_m2": -15.7, "asymmetry": 0.65, "Vzz_axis": "towards a neighbouring N"}}, "mean_isomer_shift_mm_per_s": 0.58}, "ground_state": {"method": "r²SCAN", "program": "dft", "energy_above_hull_meV_per_atom": 0, "magnetic_order": "antiferromagnetic", "kind_of_order_is_decided_in_this_method": false}, "notes_on_the_results": {"notes": ["No hyperfine field is given, since in our tests at Eu and Gd its contact part was 3 to 8 times the whole measured field.", "The remaining notes are on the crystal's structure and ground state.", "The magnetic order is undecided, since the lowest states are too close to rank with confidence."]}, "run_times": {"this_property": ["r²SCAN single point with electric field gradients (20 atoms, 90 k-points, spin-polarised): 2.3 min on 16 vCPUs (AMD EPYC)."]}}